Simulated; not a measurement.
{"formula": "Sr2InTaO6", "space_group": "P2_1/c", "property": "point defect", "of": {"defect": "Mg on In's site"}, "method": {"name": "r²SCAN supercell at one k-point, searched from several starting structures in PBEsol, relaxed in VASP, given its energies by single points in our DFT code, corrected for its size, and set against HSE06's band edges", "program": "VASP 6.6.1 for the supercells' structures, with our DFT code for their energies, our DFT code for the band edges and the permittivity, and pydefect 0.10.1 for the correction", "known_error": "Twenty-four acceptors' levels were 0.26 eV from measured ones on average, and mostly too deep, and localised holes were up to 0.8 eV too deep; formation energies were 0.5 eV off for Schottky and Frenkel pairs, nearly all in halides, and a like calculation of neutral oxygen vacancies was 0.8 eV off. All those tests but the oxygen vacancies' had VASP's energies for the supercells, and not our DFT code's. The cells weren't relaxed again in our DFT code, which would usually change the energies only slightly. A capture's relaxation and emission peak are more sensitive to that."}, "notes": ["Charges from +3 to −1 were calculated, in a supercell of 80 atoms whose images lie 11.5 Å apart. There, at one mean-value k-point, away from Γ, VASP relaxed 15 defect structures with PBEsol, and then, with r²SCAN, the best at each charge that the defect held. A relaxation stops, often at its first step in the second functional, once it is predicted to gain under 4 meV more in the first or 8 meV in the second, and that gain is counted. One that runs out of steps may have up to 50 meV left. The size correction (after Kumagai and Oba) uses a static permittivity of 20 to 23 by axis.", "Its structure at a charge of +1 isn't described here, and may differ by bonds that are broken or made. Only the nearest neighbours are listed, so longer bonds may be left out. In such a compound of Ta, HSE06's gap may be too wide as well as too narrow, and the levels' depths err with it. The edges' error also passes into the formation energies of charged states, and of those with a shallow or localised carrier.", "The remaining notes are on the crystal's structure and ground state.", "In a wide-gap oxide of Ti, V, Nb, Ta, Mo or W, the gap in r²SCAN is typically 0 to 15% below the measured edge of absorption, by our tests."], "caution": "Some of these results are doubtful; see the notes after them.", "structure": {"cell": {"a": 5.735, "b": 5.766, "c": 9.933, "beta": 125.19}, "sites": [["Sr", "4e", 0.2555, 0.0292, 0.7496], ["In", "2a", 0, 0, 0], ["Ta", "2d", 0.5, 0, 0.5], ["O", "4e", 0.1913, 0.0158, 0.2606], ["O", "4e", 0.2623, 0.7064, 0.0352], ["O", "4e", 0.3327, 0.2264, 0.0375]], "relaxed_in": "r²SCAN", "starting_structure": "a measured one from the Crystallography Open Database"}, "values": {"host_band_gap_eV": 5.84, "stable_charges": null, "transition_levels": [{"charges": "+2/+1", "above_valence_band_eV": null, "below_conduction_band_eV": null}, {"charges": "+1/0", "above_valence_band_eV": null, "below_conduction_band_eV": null}, {"charges": "0/-1", "above_valence_band_eV": null, "below_conduction_band_eV": null}], "formation_energy_with_fermi_level_at_valence_band_top_eV": {"+2": null, "+1": null, "0": 1.3, "-1": 2.26}, "formation_energy_with_fermi_level_in_mid_gap_eV": -0.66, "growth_for_these_energies": {"favours_the_defect": "most", "chemical_potentials_from_elements_at_0_K_eV": {"Mg": -4.85, "In": -3.23}, "in_equilibrium_with": ["O₂ gas at 1000 K and 1 bar", "solid MgO from the Materials Project", "solid SrO from the Materials Project", "solid Sr₃MgTa₂O₉ from our own calculations"]}, "unpaired_electrons": {"+2": null, "+1": 0, "0": 1, "-1": 0}, "capture_of_a_carrier": {"charge_before": 0, "captures": "electron", "zero_phonon_line_eV": 4.88, "relaxation_energy_eV": 1.25, "mean_phonon_energy_meV": 50, "huang_rhys_factor": 25.0, "classical_barrier_to_nonradiative_capture_eV": 2.64, "emission_peak_if_radiative_eV": 3.63, "emission_width_at_300_K_eV": 0.68}}, "ground_state": {"method": "r²SCAN", "program": "our DFT code", "energy_above_hull_meV_per_atom": 0, "magnetic_order": "none"}, "notes_on_the_results": {"notes": ["Aligned by the mean electrostatic potential, HSE06's valence-band top lies 0.76 eV below r²SCAN's, and its conduction-band bottom 0.31 eV above r²SCAN's, whose gap is 4.78 eV with the supercell's settings. These values leave out spin–orbit coupling, which narrows the ground state's gap by 0.03 eV. Unless it is said below, a deep level stays put while those edges move, so its depth changes by that edge's shift.", "The formation energies and levels are from single points in our DFT code with r²SCAN, at the same k-point, on the structures that VASP relaxed: the perfect cell's and the defect's at charges of +3, +2, +1, 0 and −1, and also as the trapped hole distorts it. The elements' energies are our DFT code's too, as the chemical potentials are. The structures, the spins, the orbitals that decide which states count and the relaxation that follows a capture are VASP's. So are r²SCAN's own gap and band edges above, and the energy by which the perfect crystal traps a carrier, which therefore compares only roughly with the energies here.", "At the level (0/−1) the hole is localised on a single O (one with 1 Mg, 4 Sr and 1 Ta neighbours). Its energy is taken from the orbital that it empties, in the distorted cell with that orbital filled, since r²SCAN would spread it out, and moves with the valence-band top from r²SCAN to HSE06.", "At a charge of −1, it has 6 O at 2.12 Å, where In had 6 O at 2.16 Å. At a charge of +2, with one unpaired electron and 75% of the atoms' spin on three O, it has 6 O at 1.92 to 2.25 Å, where In had 6 O at 2.16 Å, and lies 0.3 Å off the site, and one O atom has moved 1.3 Å off its site, and two O have formed a bond of 1.42 Å. At a charge of 0 the defect has the localised hole. 73% of its orbital is on one O, with 9% on another O nearby. The first O's bond to Ta, of 1.96 Å, lengthens by 0.21 Å, its bond to Mg, of 2.11 Å, lengthens by 0.02 Å, and its 4 bonds to Sr, of 2.52 to 3.10 Å, lengthen by between 0.01 and 0.10 Å.", "At a charge of 0 the defect can capture an electron from the conduction-band bottom, which frees 4.88 eV. The atoms then move, by 3.1 amu^½ Å in mass-weighted distance, and give 1.25 eV to phonons, so the emission peaks at 3.63 eV. Of that relaxation, 0.37 eV is the correction for the cell's size, mostly for the ions' polarisation beyond it. The motion and its forces are only those within the cell. By the forces that set off that motion, the phonons' mean energy is 50 meV, and so the Huang–Rhys factor is 25. That makes the band 0.59 eV wide at half its height in the cold, and 0.68 eV at 300 K. The two states' parabolas cross 2.6 eV up, which is the classical barrier to capture without light. Any error in HSE06's gap passes into these energies. Stiff modes rule the phonons' mean energy, so the Huang–Rhys factor is a lower bound. The electron is taken from its band's edge, though by this method it first traps itself in this crystal, by 0.45 eV, which would lower the zero-phonon line by as much. In our tests in GaN, this method's emission peaks were 0.15 to 0.9 eV too low.", "The closed shell at a charge of +1 came out unstable beside a stable open one, from whose structure it wasn't started. So a lower form or spin of it may have been missed, and its energy and levels aren't settled. By this method a hole also traps itself in the perfect crystal, by 0.59 eV, so no more than the rest of its depth binds it to the defect.", "O₂ is taken as no richer than at 1000 K and 1 bar, and all else is at 0 K. With the Fermi level near enough to the valence-band top, or less than 3.58 eV below the conduction-band bottom, its energy is below zero, so it would form until it had pushed the Fermi level back.", "With two or more holes, this defect may have a lower structure than the search found, since two O atoms can then bond, and not every pair was tried. So the values that this is likeliest to change aren't given, and the others are for the structures that were found.", "At one or more charges, the potentials at the distant atoms, on which the correction for the supercell's size is aligned, disagree among themselves. So that correction is unusually uncertain there, and the values that it's likeliest to spoil aren't given."]}, "run_times": {"this_property": ["Our DFT code, r²SCAN single point (20 atoms, 36 k-points): 16 s on 4 vCPUs (Intel Xeon).", "Our DFT code, HSE06 single point with band energies (20 atoms, 24 k-points, bands at 6 k-points): 62 s on 16 vCPUs (AMD EPYC).", "Our DFT code, r²SCAN single point with band energies (20 atoms, 64 k-points, bands at 4 k-points): 21 s on 4 vCPUs (Intel Xeon).", "Our DFT code, r²SCAN DFPT Γ-point phonons, permittivity and Born charges with their ground state (20 atoms, 36 k-points, further k-points of its own for the field's response): 56 s on 16 vCPUs (AMD EPYC).", "pydefect, finite-size charge corrections, 23 runs: 2 to 4 s each on 4 vCPUs, summing to 52 s.", "Our DFT code, r²SCAN single point, 7 runs (80 atoms, 1 k-point): from 28 s (charged cell) to 77 s on 4 vCPUs (Intel Xeon), summing to 6.5 min.", "Our DFT code, r²SCAN single point with band energies (20 atoms, 64 k-points, bands at 14 k-points): 54 s on 4 vCPUs (Intel Xeon).", "Its runs, timed or not, include those on the perfect crystal, and any on an element, but not those behind its hull of competing phases."]}}